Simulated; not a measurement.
{"formula": "Ta5Ru6Ga", "space_group": "Immm", "property": "electric field gradients and quadrupole couplings", "method": {"name": "r²SCAN", "program": "dft", "known_error": "In our tests on 74 crystals, 83 quadrupole couplings of various elements lay typically 10% from the measured ones, and within 25% four times in five, though small ones can be far off."}, "notes": ["The gradients are for atoms at rest. Vzz is the tensor's principal value of largest size. A coupling is the size of eQVzz/h, for the isotope's tabulated quadrupole moment Q (Stone, IAEA, INDC(NDS)-0833, 2021). A site's number counts its element's sites in the structure's order.", "Spin–orbit coupling is left out, which can move the gradients at and beside Ta. In our tests it moved some heavy elements' by next to nothing, and Bi's in Bi₂Se₃ by over half."], "caution": "Some of these results are doubtful; see the notes after them.", "values": {"sites": {"Ta1": {"Vzz_1e21_V_per_m2": 14.4, "asymmetry": 0.21, "isotope": "181Ta", "quadrupole_coupling_size_MHz": 1101, "highest_NQR_line_MHz": 235}, "Ta2": {"Vzz_1e21_V_per_m2": -7.77, "asymmetry": 0.39, "isotope": "181Ta", "quadrupole_coupling_size_MHz": 595, "highest_NQR_line_MHz": 126}, "Ta3": {"Vzz_1e21_V_per_m2": 3.4, "asymmetry": 0.52, "isotope": "181Ta", "quadrupole_coupling_size_MHz": 261, "highest_NQR_line_MHz": 54.3}, "Ru1": {"Vzz_1e21_V_per_m2": -2.44, "asymmetry": 0.78, "isotope": "101Ru", "quadrupole_coupling_size_MHz": 27.2, "highest_NQR_line_MHz": 7.45}, "Ru2": {"Vzz_1e21_V_per_m2": -1.23, "asymmetry": 0.19, "isotope": "101Ru", "quadrupole_coupling_size_MHz": 13.7, "highest_NQR_line_MHz": 4.09}, "Ga": {"Vzz_1e21_V_per_m2": -1.23, "asymmetry": 0.79, "Vzz_axis": "along c", "isotope": "69Ga", "quadrupole_coupling_size_MHz": 5.07, "highest_NQR_line_MHz": 2.79}}}, "structure": {"cell": {"a": 4.426, "b": 6.111, "c": 13.594}, "sites": [["Ta", "2a", 0, 0, 0], ["Ta", "4i", 0, 0, 0.3334], ["Ta", "4j", 0.5, 0, 0.1709], ["Ru", "4h", 0, 0.2502, 0.5], ["Ru", "8l", 0, 0.2509, 0.1581], ["Ga", "2d", 0.5, 0, 0.5]], "relaxed_in": "r²SCAN", "starting_structure": "a calculated one from the Alexandria database"}, "ground_state": {"method": "r²SCAN", "program": "dft", "energy_above_hull_meV_per_atom": 74, "magnetic_order": "none"}, "notes_on_the_results": {"notes": ["By Löwdin's projections, Ga's p orbital along the axis of Vzz holds 0.87 electrons, and the two across it 0.84 each on average. These counts move charge from anions to cations, so they compare only between sites with like neighbours, and to about 0.03 electron. In our tests an imbalance of under 0.2 electron followed the gradient poorly.", "At Ta1, Ta2, Ta3, Ru1 and Ru2, a coarser mesh of k-points may change the gradient by up to a quarter, or by 0.04 × 10²¹ V/m² where it is small."]}, "run_times": {"this_property": ["r²SCAN single point with electric field gradients (12 atoms, 1,125 k-points): 13 s on 16 vCPUs (AMD EPYC).", "r²SCAN single point with electric field gradients (12 atoms, 480 k-points): 53 s on 4 vCPUs (Intel Xeon).", "r²SCAN single point (12 atoms, 480 k-points): 72 s on 4 vCPUs (Intel Xeon).", "Together these used 12 vCPU-minutes."]}}